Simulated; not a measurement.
{"material": "amorphous Si₆₉Al₃₁ oxynitride with 40% N", "nominal_atomic_percent": {"Al": 12.22, "N": 24.24, "O": 36.35, "Si": 27.19}, "how_its_cells_were_made": "The learned potential PET-MAD-S 1.6 cooled 6 melts of about 99 atoms (starting temperature 3500 to 4400 K) at 77 to 97 K/ps, with its pressure corrected to DFT's, to 45% of their starting temperature, and then to 300 K in a few ps. VASP, in r²SCAN+rVV10 without spin, then relaxed each glass's atoms and volume at 0 K. Springs kept the hot anions from pairing. So fast a quench leaves more disorder than a real glass has, and the composition may really crystallise or unmix.", "cell": "Number 3 of 6. One cell's values scatter about the glass's.", "atoms_in_the_cell": {"Al": 12, "N": 24, "O": 36, "Si": 27}, "structure": {"method": "A learned potential's quench, last relaxed in r²SCAN+rVV10 by our DFT code.", "cubic_cell_side_angstrom": 10.427, "positions_angstrom": {"Al": [[8.65, 0.31, 8.65], [8.74, 2.03, 3.48], [6.0, 4.9, 10.04], [1.85, 8.1, 8.92], [5.59, 7.95, 5.02], [1.96, 3.6, 9.87], [9.13, 4.18, 5.01], [0.97, 1.98, 5.2], [9.99, 4.93, 0.0], [7.15, 8.68, 7.63], [3.85, 1.78, 1.22], [8.82, 7.49, 3.76]], "N": [[3.58, 6.16, 1.88], [4.58, 4.66, 4.1], [3.52, 2.9, 7.44], [5.31, 8.29, 3.23], [7.65, 0.73, 10.12], [2.37, 1.79, 9.93], [3.95, 0.49, 7.51], [10.25, 0.94, 9.4], [4.11, 1.98, 4.93], [7.9, 4.32, 6.48], [9.27, 6.57, 9.97], [6.07, 4.81, 1.48], [3.29, 8.08, 7.76], [6.83, 3.46, 9.22], [1.13, 1.77, 7.15], [8.09, 7.11, 7.36], [6.43, 6.39, 5.3], [10.33, 8.55, 3.43], [6.3, 2.04, 6.7], [2.38, 5.6, 6.69], [2.53, 8.38, 3.07], [3.63, 3.3, 2.26], [6.1, 0.23, 4.46], [1.19, 0.37, 4.18]], "O": [[3.67, 9.86, 4.92], [0.84, 6.67, 1.82], [4.04, 6.99, 5.36], [7.21, 2.43, 1.54], [4.38, 8.42, 0.73], [8.76, 2.16, 7.8], [9.13, 9.05, 0.9], [0.11, 4.37, 6.07], [8.6, 8.96, 8.8], [7.69, 10.29, 7.02], [8.94, 6.07, 4.87], [0.41, 7.68, 8.02], [6.95, 10.1, 1.97], [1.76, 8.3, 5.61], [7.95, 3.7, 3.52], [10.14, 2.81, 4.2], [1.07, 0.13, 1.44], [8.87, 4.28, 1.11], [1.95, 9.69, 9.54], [0.25, 3.68, 9.11], [5.11, 1.86, 0.08], [5.62, 8.85, 6.56], [4.07, 0.6, 2.51], [8.43, 6.81, 2.21], [3.24, 4.61, 9.23], [4.89, 4.96, 6.95], [2.16, 6.9, 10.07], [7.61, 8.64, 4.3], [2.1, 3.57, 4.76], [8.41, 1.27, 4.99], [1.31, 4.64, 0.68], [1.26, 6.09, 4.26], [5.63, 8.97, 8.89], [5.36, 6.39, 9.5], [9.25, 0.66, 2.38], [6.96, 7.86, 0.39]], "Si": [[4.48, 0.58, 4.07], [2.65, 1.53, 8.08], [9.32, 7.47, 8.49], [4.55, 4.81, 2.34], [7.8, 5.99, 6.15], [6.69, 2.09, 10.39], [3.99, 7.89, 2.26], [5.51, 7.86, 10.15], [4.45, 9.28, 7.67], [2.77, 7.28, 6.4], [8.5, 7.5, 0.77], [3.45, 4.57, 7.63], [7.52, 4.01, 1.95], [6.55, 9.42, 3.34], [4.6, 1.9, 6.61], [1.41, 4.98, 5.43], [5.03, 5.57, 5.44], [0.27, 10.16, 2.84], [8.24, 10.39, 1.08], [10.36, 2.23, 8.3], [3.58, 3.29, 3.99], [1.14, 7.39, 3.22], [7.37, 3.16, 7.57], [2.1, 6.09, 0.98], [7.11, 0.81, 5.76], [1.19, 0.46, 10.26], [2.2, 9.41, 4.47]]}}, "density": {"method": "The volume that VASP's r²SCAN+rVV10 gave after the learned potential's quench.", "known_error": "It was 4% from the measured density (root mean square) in 45 oxide glasses and dense films.", "g_per_cm3": 2.92}, "thermal_conductivity": {"method": "Calculated by the harmonic theory of Allen and Feldman, in r²SCAN+rVV10 without spin, by our plane-wave PAW DFT code. That relaxed the cell's atoms again at its volume, to 0.003 eV/Å, and found its force constants by perturbation theory, at 500 eV and Γ. They were interpolated to 4×4×4 wavevectors, with the long-ranged forces of the Born charges. A mode's diffusivity sums its couplings to the others by the heat flux, and we gave that sum's delta function a Gaussian's standard deviation of 1.7 meV, which is four spacings of the lower half of the modes. The modes have Bose–Einstein statistics, and the structure is frozen at every temperature. Anharmonicity, the long free paths of sound waves, any electrons' heat and a film's interfaces are left out.", "known_error": "It usually reads low, and it failed its check on films. For about 55 bulk oxide glasses at room temperature, it gave a median 0.8 of the measured value, and 0.65 to 1.1 for eight in ten. About a quarter of those were measured as diffusivities, which we multiplied by our own heat capacities. For 19 oxide and nitride films the median was 0.8 too, but that range was 0.5 to 1.6, and it predicted the changes between one laboratory's films no better than assuming none. In–Zn and In–Ga–Zn oxides read 0.45 to 0.75, and no oxide of Hf or Zr could be checked. Other temperatures are nearly unchecked, and the cold values can be much lower still, as Si₃N₄'s was at 100 K.", "at_300_k_w_per_m_k": 1.24, "along_x_y_and_z_at_300_k_w_per_m_k": [1.23, 1.33, 1.17], "by_temperature_w_per_m_k": {"100 K": 0.487, "150 K": 0.763, "200 K": 0.971, "250 K": 1.13, "300 K": 1.24, "400 K": 1.4, "500 K": 1.49, "600 K": 1.55}}, "dielectric_response": {"method": "Perturbation theory in r²SCAN+rVV10 by our DFT code, on a shifted 2×2×2 mesh, with the ions' part from the harmonic modes at Γ. One soft mode can dominate that part in a cell.", "known_error": "These weren't themselves checked against measurements. In 356 oxide cells both constants were a median 2% above those of a method in VASP, whose static constant erred by about 25% against measured oxides. That one was 1.6 to 1.8 times too high for five of nine films with much La or Zr, and only 0.4 to 0.6 of the four highest measured constants, those of Nb₂O₅, SrTa₂O₆, LaLuO₃ and a bismuth borate.", "electronic_dielectric_constant": 3.17, "static_dielectric_constant": 7.56, "mean_born_charges_e": {"Al": 2.87, "N": -2.23, "O": -1.9, "Si": 3.24}}, "run_times": ["r²SCAN+rVV10 relaxation, perturbation theory with a field and Allen–Feldman sums in our DFT code (99 atoms): 335 s on 16 vCPUs (AMD EPYC)."]}